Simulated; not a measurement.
{"formula": "LiRaPO4", "space_group": "P31c", "property": "refractive index and optical absorption", "method": {"name": "r²SCAN by independent particles, moved to HSE06's gap, without excitons, local fields, phonons or spin–orbit coupling", "program": "dft", "known_error": "In our tests on 54 crystals with direct gaps over 1.2 eV, it missed the refractive index measured below the gap by 3% on average, while Abbe numbers were about a quarter too high, and absorption near the edge was often only half the measured."}, "notes": ["The onsets share the error of HSE06's gap. In our tests on 19 crystals other than halides to which it gave over 6 eV, HSE06 missed the measured gap, mostly an edge of absorption, by 0.65 eV on average, and was usually too narrow.", "The remaining notes are on the crystal's structure and ground state.", "Nearly all the compounds of Ra from which the hull is built are copies of like elements' compounds, so a missing competing phase is likelier than usual.", "The gap in r²SCAN is typically 20 to 30% too narrow, by our tests."], "values": {"refractive_index_at_long_wavelengths": 1.65, "electronic_permittivity": 2.71, "refractive_index_at_589_nm": 1.66, "birefringence_at_long_wavelengths": 0.006, "birefringence_at_589_nm": 0.007, "abbe_number": 73, "onset_of_direct_absorption_at_1_per_μm_eV": 7.34, "onset_above_band_gap_eV": 1.28, "onset_of_direct_absorption_at_10_per_μm_eV": 7.72, "direct_absorption_at_589_nm_per_μm": 0, "efficiency_of_an_ideal_solar_cell_0.5_μm_thick_by_direct_absorption_percent": 0.0}, "structure": {"cell": {"a": 5.191, "c": 8.842}, "sites": [["Li", "2b", "1/3", "2/3", 0], ["Ra", "2a", 0, 0, 0.1899], ["P", "2b", "1/3", "2/3", 0.3938], ["O", "2b", "1/3", "2/3", 0.2183], ["O", "6c", 0.05, 0.3857, 0.4483]], "relaxed_in": "r²SCAN", "starting_structure": "a guess, made by putting other elements into another crystal's structure, with its cell estimated from like compounds, by learned potentials and a fit to DFT's volumes"}, "ground_state": {"method": "r²SCAN", "program": "dft", "energy_above_hull_meV_per_atom": 0, "magnetic_order": "none"}, "notes_on_the_results": {"notes": ["Every transition is moved up by 1.10 eV, which makes the least direct gap 6.06 eV, as in HSE06. That is also its band gap.", "The transition across r²SCAN's least direct gap, at Γ, is weak: its Kane energy 2|p|²/m is 0.07 eV, as a mean over polarisations (0.11 across c and 0.00 along c). That is summed over the 2 transitions within about 0.03 eV of the lowest. The first transition at that point whose mean Kane energy is 1 eV or more lies 1.29 eV higher.", "Direct absorption that is under 1 per μm, but can still matter in a thick piece, begins at the least direct gap of 6.06 eV.", "Some polarisation reaches 1 per μm at 7.32 eV, and at 7.42 eV all of them do, a spread of 0.10 eV. By axis, it is first reached at 7.42 eV across c and 7.32 eV along c.", "Up to 13 eV, the mean ε₂, smoothed by 0.1 eV, has peaks of 0.76 at 8.0 eV, 2.8 at 9.9 eV, 3.5 at 10.8 eV and 3.0 at 12.0 eV.", "The remaining notes are on the crystal's structure and ground state.", "The crystal's relaxation began in space group Cc with 14 atoms in the primitive cell, and ended within 0.03 Å of the higher symmetry of space group P31c."]}, "run_times": {"this_property": ["HSE06 single point with band energies (14 atoms, 30 k-points, bands at 4 k-points): 13 s on 16 vCPUs (AMD EPYC).", "r²SCAN single point with independent-particle optics, 2 runs (14 atoms, 96 k-points): 53 s (1 k-point for the optics, 38 empty bands) and 11 min (54 empty bands, k·p interpolation between the k-points) on 4 vCPUs (Intel Xeon).", "Together these used 50 vCPU-minutes."]}}